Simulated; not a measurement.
{"formula": "AgAu", "space_group": "Pmma", "property": "relaxed structure and formation energy", "method": {"name": "r²SCAN", "program": "dft", "known_error": "On alloys and other crystals with few anions or none in our tests, it missed measured formation enthalpies by 0.05 eV per atom and volumes by 1.5% on average. Its competing phases and elements may have used any of our builds. Put on one zero, their energies agreed within 0.13 meV per atom in nine of ten, but about one magnetic run in fifty ended in another state."}, "notes": ["A learned potential took the relaxation's first steps, and DFT finished it. No distortion of lower symmetry was looked for, except any that an order of spins or orbitals brings, so the crystal may be unstable against one.", "The values with spin–orbit coupling rest on a further run, with no atom moved. All the others leave it out.", "The hull is built from a list of measured and predicted phases of these elements, in the same method. Most of those were relaxed by a learned potential and then loosely by DFT, which in a few left the potential's cell as it was.", "In our tests the cohesive energies of 22 transition metals missed by 0.4 eV per atom on average, and a compound carries its elements' errors in proportion.", "The states at the Fermi level are averaged over about 0.1 eV.", "The formation energy is relative to fcc Ag and fcc Au."], "structure": {"cell": {"a": 4.802, "b": 2.862, "c": 5.069}, "sites": [["Ag", "2e", 0.25, 0, 0.1646], ["Au", "2f", 0.25, 0.5, 0.6663]], "relaxed_in": "r²SCAN", "before_relaxation": {"source": "a calculated one from the Alexandria database", "space_group": "Pmma", "cell": {"a": 4.857, "b": 2.909, "c": 5.087}, "sites": [["Ag", "2e", 0.25, 0, 0.1667], ["Au", "2f", 0.25, 0.5, 0.6674]]}}, "values": {"formation_energy_eV_per_atom": -0.072, "energy_above_hull_meV_per_atom": 7, "cohesive_energy_eV_per_atom": 3.22, "band_gap_eV": 0.0, "states_at_fermi_level_per_eV_per_atom": 0.25, "unenhanced_sommerfeld_coefficient_mJ_per_K2_per_mol_of_atoms": 0.6, "density_g_per_cm3": 14.53, "volume_Å3_per_atom": 17.42, "magnetic_order": "none", "formation_energy_with_spin_orbit_eV_per_atom": -0.069, "band_gap_with_spin_orbit_eV": 0.0, "states_at_fermi_level_with_spin_orbit_per_eV_per_atom": 0.26, "dimensions_of_bonding": 3, "is_polar": false, "nearest_neighbours_Å": {"Ag–Ag": 2.86, "Au–Au": 2.86}, "neighbours": {"Ag": "4 Ag (2 at 2.86 and 2 at 2.92 Å) and 8 Au (2 at 2.90 and 6 at 2.92 Å) [anticuboctahedron]", "Au": "4 Au (2 at 2.86 and 2 at 2.93 Å) and 8 Ag (2 at 2.90 and 6 at 2.92 Å) [anticuboctahedron]"}, "lowest_mixture_of_other_formulas": [{"formula": "Ag3Au4", "space_group": "Immm", "share_of_atoms": 0.5, "formation_energy_eV_per_atom": -0.072, "structure_is_from": "Alexandria"}, {"formula": "Ag4Au3", "space_group": "Immm", "share_of_atoms": 0.5, "formation_energy_eV_per_atom": -0.074, "structure_is_from": "Alexandria"}], "energy_above_that_mixture_meV_per_atom": 1}, "measured": ["Measured on Ag0.5Au0.5 (alloy, Fm-3m): formation enthalpy -0.95 kcal/mol (solid solution)."], "notes_on_the_results": {"notes": ["The crystal lies 7 meV per atom above another structure of this formula, one built by analogy with a form of CuAu, in space group P4/mmm. That structure has a formation energy of −0.079 eV per atom and 17.4 Å³ per atom, and is listed with 2 atoms in its primitive cell. On its own mesh of k-points, that structure's gap is zero in r²SCAN.", "No lower state came from starting with parallel spins."]}, "run_times": {"relaxation_and_ground_state": ["The learned potential PET-MAD, first guess at the structure, which DFT may not use (4 atoms): 10 s on 4 vCPUs (Intel Xeon).", "r²SCAN single point, 4 runs (4 atoms): from 5 s (128 k-points, spin-polarised) to 9 s (450 k-points, spin-polarised, light settings) on 4 vCPUs (AMD EPYC), summing to 29 s.", "r²SCAN relaxation (4 atoms, 540 k-points, 9 steps): 20 s on 4 vCPUs (AMD EPYC).", "r²SCAN relaxation (4 atoms, 3,060 k-points, 7 steps): 14 s on 16 vCPUs (AMD EPYC).", "r²SCAN single point with band energies (4 atoms, 600 k-points, bands at 490 k-points): 15 s on 4 vCPUs (AMD EPYC).", "r²SCAN single point with density of states (4 atoms, 2,400 k-points): 25 s on 4 vCPUs (AMD EPYC).", "r²SCAN+SOC single point with density of states (4 atoms, 2,400 k-points): 34 s on 16 vCPUs (Intel Xeon).", "Together these used 19 vCPU-minutes."]}}